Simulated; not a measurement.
{"formula": "Ba2Pd3AuIn4", "space_group": "P-4m2", "property": "plasma frequency and Fermi velocity", "method": {"name": "r²SCAN", "program": "The DFT code and BoltzTraP2 26.3.1", "known_error": "In our tests on 28 metals, its plasma frequencies missed the measured ones by 13% in the median and were mostly too high, most of all in the magnets Fe and FeSn, at 1.7 and 2.6 times the measured."}, "notes": ["BoltzTraP2 interpolated the bands from 544 irreducible k-points. The sums over the Fermi surface are at 300 K, without spin–orbit coupling. The plasma frequency is Drude's, unscreened. All electrons are taken to have one mean free path λ, which isn't calculated. Correlations that make electrons heavier are left out."], "values": {"plasma_frequency_eV": 3.95, "rms_fermi_velocity_1e5_m_per_s": 5.31, "resistivity_times_mean_free_path_1e-16_ohm_m2": 18.1, "lowest_plasma_frequency_eV": 3.3, "highest_plasma_frequency_eV": 4.24, "resistivity_times_mean_free_path_along_best_axis_1e-16_ohm_m2": 15.2, "resistivity_times_mean_free_path_along_worst_axis_1e-16_ohm_m2": 29.1}, "structure": {"cell": {"a": 4.898, "c": 10.495}, "sites": [["Ba", "2g", 0, 0.5, 0.2397], ["Pd", "1a", 0, 0, 0], ["Pd", "2g", 0, 0.5, 0.6201], ["Au", "1b", 0.5, 0.5, 0], ["In", "1c", 0.5, 0.5, 0.5], ["In", "1d", 0, 0, 0.5], ["In", "2g", 0, 0.5, 0.8777]], "relaxed_in": "r²SCAN", "starting_structure": "a calculated one from the Alexandria database"}, "ground_state": {"method": "r²SCAN", "program": "dft", "energy_above_hull_meV_per_atom": 22, "magnetic_order": "none"}, "notes_on_the_results": {"notes": ["The plasma frequency is 4.24 eV in the ab plane and 3.30 along c, with a root mean square of 3.95. On their own k-mesh, these sums have 0.54 states per eV and atom at the Fermi level.", "The resistivity times λ is 15.2 × 10⁻¹⁶ Ω m² in the ab plane and 29.1 along c, with a harmonic mean of 18.1."]}, "run_times": {"this_property": ["r²SCAN single point with band energies (10 atoms, 192 k-points, bands at 40 k-points): 40 s on 4 vCPUs (AMD EPYC).", "r²SCAN single point with band energies, 6 runs (10 atoms, 192 k-points): from 19 s (bands at 216 k-points) to 42 s (bands at 320 k-points) on 16 vCPUs (AMD EPYC), summing to 3.3 min.", "BoltzTraP2, band interpolation and Boltzmann transport, 4 runs (10 atoms, 8 bands): from 4 s (92 irreducible k-points) to 8 s (544 irreducible k-points) on 4 vCPUs (AMD EPYC), summing to 23 s.", "Together these used 56 vCPU-minutes."]}}